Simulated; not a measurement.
{"formula": "RuP4", "space_group": "P-1", "property": "the paramagnet's gap, local moments and mass enhancement, from its d electrons' repulsion", "method": {"name": "DFT+DMFT, starting from the crystal as relaxed in r²SCAN", "program": "w2dynamics 1.1.5; Quantum ESPRESSO 7.5; TRIQS 4.0.2", "settings": {"double_counting": "fixed", "kelvin": 600, "anion_u": true}, "run_in": "r²SCAN+DMFT at 600 K with a fixed double counting", "by_quantity": ["band gap: r²SCAN+DMFT at 600 K with a fixed double counting, paramagnetic"], "in_general": "Dynamical mean-field theory solves open d shells' density–density repulsion by quantum Monte Carlo, without magnetic order, spin–orbit coupling or correlations between atoms. It starts from DFT, with a fixed U lowering anions' p levels. U is from linear response (±0.5 eV), and J 70% of the atom's. Gaps are mostly within 1 eV of measurement (Fe₂O₃'s is nearly doubled), γ within about threefold. Some Mott insulators stay metallic. Its bands are r²SCAN's, or PBEsol's if that loop fails, lets a d count run away or loses a high spin. In our tests its gaps on r²SCAN's and PBEsol's bands differed by up to about 0.8 eV, either way. On r²SCAN's its γ was lower in 9 of 10 metals, typically by 15%, and so further below measurement in 8. On r²SCAN's bands over a third of the high-spin oxides of Mn, Fe and Co didn't settle, and so got no values. On PBEsol's, the fluoride MnF₂'s gap is 2 to 4 eV too narrow. Quantum ESPRESSO gives the bands and U. TRIQS gives the orbitals and lattice sums, and w2dynamics the Monte Carlo, which TRIQS repeats. Our own scripts run the loop, fit the self-energy, and derive gaps, masses and γ.", "caveats": ["A broad band may give none, though it holds many states. The gap is found from a self-energy that is continued from imaginary frequencies, so gaps that differ by under about 0.4 eV may differ only by noise.", "Hund's coupling, the double counting and the use of a U on anions were chosen here to suit measured gaps, masses and heat capacities, perhaps including this crystal's."]}, "caution": "Some of these results are doubtful; see the notes after them.", "values": {"paramagnet's_state_by_DMFT_(insulator_semimetal_bad_metal_damped_metal_or_Fermi_liquid)": "insulator", "paramagnet's_gap_by_DMFT_in_eV": 1.6, "magnetic_ions'_share_of_the_states_at_the_poorer_edge_of_the_gap_by_DMFT_taken_as_0_if_there_is_no_gap_or_a_wide_band_sets_it_in_%": 0, "mass_enhancement_by_DMFT": null, "electronic_heat_capacity_coefficient_γ_by_DMFT_per_formula_unit_in_mJ/(mol_K²)": null, "paramagnet's_largest_lasting_local_moment_along_one_axis_by_DMFT_in_μB": 0.0, "largest_instantaneous_local_moment_along_one_axis_by_DMFT_in_μB": 1.32}, "structure": {"cell": {"a": 4.732, "b": 7.17, "c": 7.548, "alpha": 111.1, "beta": 90.37, "gamma": 100.52}, "sites": [["Ru", "1a", 0, 0, 0], ["Ru", "2i", 0.0587, 0.6265, 0.3291], ["P", "2i", 0.1787, 0.1616, 0.7849], ["P", "2i", 0.2059, 0.7042, 0.8759], ["P", "2i", 0.273, 0.4272, 0.4508], ["P", "2i", 0.3409, 0.914, 0.5625], ["P", "2i", 0.3912, 0.1691, 0.2316], ["P", "2i", 0.4016, 0.6317, 0.0993]], "relaxed_in": "r²SCAN", "starting_structure": "a measured one from the Crystallography Open Database"}, "notes_on_the_results": {"notes": ["DFT+DMFT of the paramagnet at 600 K, by w2dynamics and TRIQS on Quantum ESPRESSO's r²SCAN bands without spin (with a GGA's pseudopotentials). The p levels are lowered by a fixed U, from linear response in other compounds: 2 eV on P. The d shells have U from linear response in PBEsol and J at 70% of the free atom's: 4.9 and 0.62 eV for Ru1; 4.8 and 0.62 eV for Ru2. The double counting is fixed at the bands' own d counts, which holds the shells near those, in place of the density's feedback.", "The paramagnet is an insulator, with a gap of 1.6 eV, where the bands have a gap of 1.5 eV. In their nearest 0.5 eV, the main bodies of states are 11% Ru1 d and 33% Ru2 d on the filled side and 12% Ru1 d and 20% Ru2 d on the empty one. They begin 0.2 eV further apart than the gap's edges, so the few states that set it may be of another kind.", "Ru1's d shell holds 7.68 electrons with its share of the bonds (7.63 in the bands), and that number fluctuates by ±0.95. Electrons in each orbital, lowest level first: t₂g 1.77; t₂g 1.80; t₂g 1.81; eg 1.18; eg 1.13.", "Ru1's moment is 1.32 μB at any instant, as a root mean square along one axis, and 0.02 μB of that lasts rather than being screened. Its d states peak at about −2.1 and +1.3 eV from the middle of the gap.", "Ru2's d shell holds 7.69 electrons with its share of the bonds (7.64 in the bands), and that number fluctuates by ±0.95. Electrons in each orbital, lowest level first: t₂g 1.76; t₂g 1.80; t₂g 1.82; eg 1.18; eg 1.14.", "Ru2's moment is 1.32 μB at any instant, as a root mean square along one axis, and 0.00 μB of that lasts rather than being screened. Its d states peak at about −2.3 and +1.5 eV from the middle of the gap. Peaks that lie over 1 eV away are rough, and may merge. A broad band may give none, though it holds many states. The gap is found from a self-energy that is continued from imaginary frequencies, so gaps that differ by under about 0.4 eV may differ only by noise."], "on_the_method": {"caveats": ["In their nearest 0.5 eV, the main bodies of states are 11% Ru1 d and 33% Ru2 d on the filled side and 12% Ru1 d and 20% Ru2 d on the empty one. They begin 0.2 eV further apart than the gap's edges, so the few states that set it may be of another kind."]}}, "run_times": {"this_calculation": ["Quantum ESPRESSO, DFPT@PBEsol linear-response Hubbard U with its ground state (15 atoms, 2 perturbed atoms, coarse k- and q-meshes): 8.7 min on 16 vCPUs (AMD EPYC)."]}}